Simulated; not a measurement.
{"formula": "Pt2CuSn", "space_group": "I4/mmm", "property": "orbital make-up of the electronic states", "method": {"name": "r²SCAN, with Löwdin's projections of the states", "program": "our DFT code", "known_error": "In our tests on 61 crystals, our DFT code and VASP agreed within 0.05 eV on a centre and 1 point on a share nine times in ten, but another choice of orbitals often changes a share by 10 to 60% of itself, and typically moves a centre by 0.1 eV, or by 0.3 for an early metal's d and 0.7 for a metal's p."}, "notes": ["Our DFT code projects the states on free atoms' orbitals, made orthogonal by Löwdin's method, and our own script averages over energy, so counts and shares are approximate.", "A shell's centre is the mean energy of the middle 80% of its filled states, over all its element's atoms, and its marks are the means around their 10% and 90% points. Its count includes its share of the bonds, so a formally empty shell has one too.", "Energies are from the Fermi level, and states are counted down to −12 eV, or −17 for Sn 5s and Sn 5p. A shell may have gaps between its marks, so its centre is a mean and needn't be a level. Weight in a distant band can pull a mark far out, and the centre too.", "Densities of states are of both spins, and are converged to about 5%, except beside narrow peaks and in dips. Those at the Fermi level are averaged over about 0.1 eV, so beside a steep edge they take in its tail.", "The rest of the states lies in shells that aren't named, such as most elements' outer s, or in no orbital, as between the atoms. Most metals' empty p shells aren't projected on, so their neighbours' counts and shares take in part of that weight.", "These states are calculated without spin–orbit coupling, which would split Pt 5d and Sn 5p."], "structure": {"cell": {"a": 4.03, "c": 7.637}, "sites": [["Pt", "4d", 0, 0.5, 0.25], ["Cu", "2a", 0, 0, 0], ["Sn", "2b", 0, 0, 0.5]], "relaxed_in": "r²SCAN", "starting_structure": "a calculated one from the Alexandria database"}, "values": {"filled_shells": {"Pt 5d": {"electrons_per_atom": 9.1, "centre_eV": -3.85, "lower_mark_eV": -6.1, "upper_mark_eV": -1.7}, "Cu 3d": {"electrons_per_atom": 9.8, "centre_eV": -2.88, "lower_mark_eV": -4.5, "upper_mark_eV": -1.7}, "Sn 5s": {"electrons_per_atom": 1.4, "centre_eV": -8.92, "lower_mark_eV": -10.9, "upper_mark_eV": -2.4}, "Sn 5p": {"electrons_per_atom": 2.8, "centre_eV": -5.08, "lower_mark_eV": -7.6, "upper_mark_eV": -1.2}}, "states_at_the_fermi_level_per_eV_per_atom": 0.25, "mean_states_per_eV_per_atom_in_ranges_from_the_fermi_level": {"−1.5 to 0 eV": 0.35, "−0.3 to 0 eV": 0.25, "0 to 0.3 eV": 0.27, "0 to 1.5 eV": 0.36}, "shares_at_the_fermi_level_percent": {"Pt 5d": 39, "Sn 5p": 27, "Cu 3d": 9, "Sn 5s": 7, "the rest": 19}, "states_at_the_fermi_level_per_eV_per_atom_of_its_element": {"Pt 5d": 0.2, "Cu 3d": 0.095, "Sn 5s": 0.067, "Sn 5p": 0.27}}, "ground_state": {"method": "r²SCAN", "program": "our DFT code", "energy_above_hull_meV_per_atom": 43, "magnetic_order": "none"}, "notes_on_the_results": {"notes": ["Within 1.5 eV of the Fermi level the density of states, per eV and atom and averaged over about 0.1 eV, is highest (0.89) at the lower end of that range. Within 1.5 eV of the Fermi level it is lowest (0.25) at the upper end of that range."]}, "run_times": {"this_property": ["Our DFT code, r²SCAN single point with density of states (4 atoms, 10×10×10 k-mesh, 18×18×18 k-mesh for the density of states): 28 s on 4 vCPUs (AMD EPYC)."]}}